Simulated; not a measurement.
{"formula": "La3TaO7", "space_group": "P-1", "property": "electronic permittivity and Born charges", "method": {"name": "HSE06 perturbation theory, with the ions held, on the structure from r²SCAN", "program": "dft", "known_error": "In our tests of HSE06 on 19 crystals without moments, the electronic permittivity was typically 2% from the measured one, and at worst 35% too low."}, "notes": ["The indices and the reflectance, at normal incidence, hold well below the gap and above the vibrations, and the polarisability is by Clausius and Mossotti's relation. A single permittivity is a mean over directions, and the single index and the reflectance follow from the mean electronic permittivity. The principal indices are listed lowest first, and the birefringence is their spread.", "Tensors have x along a and y in the plane of a and b, and a Born tensor is that of the atom at its site's listed position, with a row for each direction of the field. An element's sites are numbered in the structure's order.", "The structure's stability wasn't tested in HSE06.", "The values leave out spin–orbit coupling.", "The remaining notes are on the crystal's structure and ground state.", "In a wide-gap oxide of Ti, V, Nb, Ta, Mo or W, the gap in r²SCAN is typically 0 to 15% below the measured edge of absorption, by our tests."], "caution": "Some of these results are doubtful; see the notes after them.", "values": {"electronic_permittivity": 4.13, "refractive_index": 2.03, "principal_refractive_indices": [2.014, 2.034, 2.045], "birefringence": 0.031, "reflectance_below_the_gap": 0.116, "electronic_polarisability_Å3_per_formula_unit": 20.5, "electronic_permittivity_tensor": [[4.1, 0.06, -0.02], [0.06, 4.14, 0], [-0.02, 0, 4.13]], "born_charges_e": [{"site": "La1", "mean": 4.06, "tensor": [[4.19, 0.36, -0.05], [0.3, 3.89, 0.12], [-0.04, 0.14, 4.09]]}, {"site": "La2", "mean": 4.11, "tensor": [[4.14, 0.1, -0.11], [0.01, 3.86, 0.12], [-0.07, 0.1, 4.32]]}, {"site": "La3", "mean": 4.18, "tensor": [[4.08, -0.57, 0.17], [-0.43, 4.51, -0.19], [0.11, -0.19, 3.95]]}, {"site": "Ta1", "mean": 6.99, "tensor": [[6.7, 0.64, 0.18], [0.81, 6.93, 0.06], [0.71, -0.02, 7.35]]}, {"site": "Ta2", "mean": 6.97, "tensor": [[6.67, 0.48, -0.56], [0.37, 6.98, 0.21], [-1.09, 0.29, 7.26]]}, {"site": "O1", "mean": -2.92, "tensor": [[-1.87, 0.04, 0], [0.04, -1.72, -1.18], [0.01, -1.18, -5.17]]}, {"site": "O2", "mean": -2.74, "tensor": [[-2.11, 0.32, -0.02], [0.22, -3.92, 0.39], [-0.04, 0.35, -2.19]]}, {"site": "O3", "mean": -2.75, "tensor": [[-2.18, 0.26, -0.15], [0.22, -3.68, 0.61], [-0.09, 0.65, -2.38]]}, {"site": "O4", "mean": -2.73, "tensor": [[-3.93, -0.3, 0.37], [-0.29, -1.99, -0.07], [0.42, -0.06, -2.28]]}, {"site": "O5", "mean": -2.72, "tensor": [[-3.87, -0.51, -0.11], [-0.51, -2.09, -0.07], [-0.17, -0.08, -2.21]]}, {"site": "O6", "mean": -2.71, "tensor": [[-2.44, -0.2, 0.06], [-0.16, -2.94, 0.08], [0.08, 0.05, -2.75]]}, {"site": "O7", "mean": -2.75, "tensor": [[-2.69, -0.07, 0.03], [0, -2.88, 0.05], [-0.03, 0.08, -2.69]]}]}, "structure": {"cell": {"a": 6.676, "b": 6.736, "c": 7.867, "alpha": 73.07, "beta": 89.94, "gamma": 83.23}, "sites": [["La", "2i", 0.2541, 0.4673, 0.3861], ["La", "2i", 0.2564, 0.4738, 0.8802], ["La", "2i", 0.4563, 0.9923, 0.2507], ["Ta", "1a", 0, 0, 0], ["Ta", "1b", 0, 0, 0.5], ["O", "2i", 0.0602, 0.9839, 0.2545], ["O", "2i", 0.0785, 0.6875, 0.0667], ["O", "2i", 0.079, 0.6864, 0.5893], ["O", "2i", 0.2804, 0.0662, 0.9556], ["O", "2i", 0.2797, 0.068, 0.5109], ["O", "2i", 0.4377, 0.3534, 0.1622], ["O", "2i", 0.4496, 0.3666, 0.6586]], "relaxed_in": "r²SCAN", "starting_structure": "a guess, made by putting other elements into another crystal's structure, and relaxing or resizing it with learned potentials"}, "ground_state": {"method": "r²SCAN", "program": "dft", "energy_above_hull_meV_per_atom": 9, "magnetic_order": "none"}, "notes_on_the_results": {"notes": ["Those differ slightly, which adds to the error of any difference between the runs, and can by itself fail a check.", "The field's k-mesh was a little too coarse. So HSE06's response is corrected by two thirds of the change that r²SCAN shows from that mesh to a converged one, since HSE06's electronic permittivity changed by about that share in our tests. Uncorrected, the mean electronic permittivity is 4.10.", "The remaining notes are on the crystal's structure and ground state.", "The crystal lies 9 meV per atom above another structure of this formula, one from the Materials Project in space group Cmcm."]}, "run_times": {"this_property": ["HSE06 single point (22 atoms, 12 k-points): 20 s on 16 vCPUs (AMD EPYC).", "HSE06 DFPT permittivity and Born charges with their ground state (22 atoms, 12 k-points): 12 min on 16 vCPUs (AMD EPYC).", "r²SCAN DFPT permittivity and Born charges with their ground state (22 atoms, 12 k-points): 84 s on 16 vCPUs (AMD EPYC).", "r²SCAN DFPT permittivity and Born charges with their ground state (22 atoms, 36 k-points, further k-points of its own for the field's response): 27 s on 16 vCPUs (AMD EPYC).", "Together these used 3.8 vCPU-hours."]}}